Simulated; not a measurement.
{"formula": "Sr2TiO4", "space_group": "I4/mmm", "property": "relaxed structure and ground state", "method": {"name": "BEEF-vdW", "program": "VASP 6.6.1", "in_general": "The crystal is relaxed with density functional theory in VASP, a plane-wave PAW code, using BEEF-vdW, a nonlocal van der Waals functional that was trained on molecules, solids and surfaces, with spin. DFT starts from a learned potential's guess (PET-MAD or PET-OMat) where that lies near the starting structure, and from the starting structure too where the guess goes far. A few collinear magnetic orders are tried wherever a moment survives, and the relaxation keeps the starting symmetry unless such an order lowers it. All this is at 0 K, for perfectly ordered crystals, without zero-point energy, spin–orbit coupling or a Hubbard U. VASP gives the energies, forces and stresses, and our own optimiser moves the atoms and the cell, with the stress corrected for the finite cutoff."}, "structure": {"cell": {"a": 3.931, "c": 12.723}, "sites": [["Sr", "4e", 0, 0, 0.3548], ["Ti", "2a", 0, 0, 0], ["O", "4c", 0, 0.5, 0], ["O", "4e", 0, 0, 0.1578]], "relaxed_in": "BEEF-vdW", "starting_structure": "a measured one from the Crystallography Open Database", "before_relaxation": {"space_group": "I4/mmm", "cell": {"a": 3.884, "c": 12.6}, "sites": [["Sr", "4e", 0, 0, 0.355], ["Ti", "2a", 0, 0, 0], ["O", "4c", 0, 0.5, 0], ["O", "4e", 0, 0, 0.152]]}}, "values": {"volume_Å3_per_atom": 14.04, "density_g_per_cm3": 4.85, "formation_energy_eV_per_atom": -3.11, "band_gap_eV": 1.99, "least_direct_gap_eV": 2.17, "magnetic_order": "none"}, "measured": ["Measured at an unlisted temperature: a = 3.884 Å and c = 12.600 Å (Miwa et al., Journal of the European Ceramic Society, 2007; COD 1517788). The relaxed volume is 3.4% larger. In the measured cell, the relaxed fractional coordinates put every atom within 0.08 Å of its measured place."], "notes_on_the_results": {"notes": ["Relaxed Sr₂TiO₄: space group I4/mmm, 7 atoms in the primitive cell, 14.04 Å³ per atom, 4.85 g/cm³", "Neighbours: Sr has 9 O (1 at 2.51, 4 at 2.70 and 4 at 2.78 Å). Ti has 6 O (4 at 1.97 and 2 at 2.01 Å) [TiO₆ octahedron]. O1 has 2 Ti at 1.97 Å (180° apart) and 4 Sr at 2.70 Å. O2 has 1 Ti at 2.01 Å and 5 Sr (1 at 2.51 and 4 at 2.78 Å). The shortest Sr–Ti distance is 3.34 Å, Sr–Sr 3.69 Å and Ti–Ti 3.93 Å.", "Formation energy: −3.110 eV per atom, from fcc Sr (space group Fm-3m), hcp Ti (space group P6_3/mmc) and O₂ molecules.", "Magnetism: no moments survive from a start with parallel spins.", "Band gap (BEEF-vdW): 1.99 eV, indirect, from the zone-boundary point k = (0.5, 0.5, 0) to Γ. The least direct gap is 2.17 eV, at Γ. Here k is in the reciprocal axes of the conventional cell."]}, "run_times": {"this_calculation": ["VASP, BEEF-vdW single point, 2 runs (7 atoms): 32 s (75 k-points, spin-polarised, light settings) and 44 s (243 k-points) on 16 vCPUs (AMD EPYC).", "The learned potential PET-OMat, finite-difference Hessian to precondition DFT's relaxation (7 atoms): 12 s on 4 vCPUs (AMD EPYC).", "VASP, BEEF-vdW relaxation (7 atoms, 75 k-points, 3 steps): 54 s on 16 vCPUs (AMD EPYC).", "VASP, BEEF-vdW single point with band energies (7 atoms, 100 k-points, bands at 75 k-points): 2.2 min on 16 vCPUs (AMD EPYC).", "Together these used 71 vCPU-minutes."]}}